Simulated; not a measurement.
{"formula": "CaBe2As2", "space_group": "P-3m1", "property": "phonon spectrum", "method": {"name": "harmonic phonons by finite displacements in r²SCAN", "program": "The DFT code for the forces and phonopy 4.13 for the interpolation, with our own scripts for the force constants and sums", "known_error": "In our tests of r²SCAN on insulators without moments, the highest optical frequency at Γ, without any longitudinal shift, was typically 1.3% from the measured one (91 crystals) and the entropy at 298 K 1.2% (62), with nine in ten within about 6 and 4%, but one soft polar mode was 30% too low."}, "notes": ["The force constants are from frozen waves at 8 distinct wavevectors, on a superlattice that is at least 13 Å across.", "The LO–TO splitting is from Born charges and ε∞ found by perturbation theory with r²SCAN.", "The optical frequencies at Γ are without the shift of the longitudinal modes.", "The sums over the modes are given whether or not the crystal survives to each temperature, and leave out anharmonicity and thermal expansion.", "An instability between the calculated wavevectors could be missed, as could a weak one to a uniform strain.", "The Debye temperature is that of a Debye spectrum with the same mean frequency, and can lie far from the usual one, which rests on the sound waves.", "The dispersion's lines are in the reciprocal axes of the conventional cell, and run from Γ up to the wave that doubles the primitive cell. A point with * is interpolated, which is least sure for the lowest branches, and can make a real mode imaginary. At ζ = 0 the longitudinal modes have their shift for that direction."], "structure": {"cell": {"a": 3.873, "c": 6.788}, "sites": [["Ca", "1a", 0, 0, 0], ["Be", "2d", "1/3", "2/3", 0.3766], ["As", "2d", "1/3", "2/3", 0.7193]], "relaxed_in": "r²SCAN", "starting_structure": "a calculated one from the Materials Project"}, "values": {"has_imaginary_modes": false, "highest_frequency_cm-1": 509, "optical_frequencies_at_gamma_cm-1": [94, 94, 178, 178, 209, 222, 384, 413, 413, 429, 429, 476], "highest_longitudinal_frequency_at_gamma_cm-1": 501, "frequencies_at_zone_boundary_cm-1": {"A": [58, 58, 85, 85, 126, 168, 175, 175, 272, 394, 415, 415, 428, 428, 499], "L": [103, 105, 144, 162, 167, 190, 209, 216, 242, 361, 375, 390, 397, 462, 509], "M": [119, 128, 145, 146, 153, 190, 209, 226, 244, 362, 375, 386, 398, 462, 493]}, "dispersion_cm-1": {"(ζ, 0, 0)": {"ζ = 0": [0, 0, 0, 94, 94, 178, 195, 209, 222, 384, 413, 429, 429, 463, 476], "ζ = 1/8*": [41, 51, 76, 107, 116, 180, 190, 216, 218, 379, 407, 422, 424, 458, 467], "ζ = 1/4*": [83, 89, 127, 144, 148, 182, 184, 213, 230, 374, 393, 395, 411, 449, 470], "ζ = 3/8*": [110, 120, 132, 150, 169, 189, 192, 221, 241, 366, 380, 384, 401, 455, 484], "ζ = 1/2": [119, 128, 145, 146, 153, 190, 209, 226, 244, 362, 375, 386, 398, 462, 493]}, "(ζ, ζ, 0)": {"ζ = 0": [0, 0, 0, 94, 94, 178, 195, 209, 222, 384, 413, 429, 429, 463, 476], "ζ = 1/6": [86, 117, 140, 144, 154, 177, 194, 212, 231, 373, 378, 396, 411, 456, 456], "ζ = 1/4*": [115, 137, 145, 165, 175, 195, 206, 217, 232, 362, 375, 387, 408, 447, 451], "ζ = 1/3": [133, 133, 135, 193, 196, 196, 207, 222, 222, 368, 368, 383, 412, 437, 437], "ζ = 1/2": [119, 128, 145, 146, 153, 190, 209, 226, 244, 362, 375, 386, 398, 462, 493]}, "(0, 0, ζ)": {"ζ = 0": [0, 0, 0, 94, 94, 178, 178, 209, 282, 384, 413, 413, 429, 429, 501], "ζ = 1/8*": [19, 19, 38, 94, 94, 178, 178, 206, 281, 385, 413, 413, 429, 429, 501], "ζ = 1/4*": [37, 37, 75, 91, 91, 177, 177, 196, 277, 389, 414, 414, 429, 429, 500], "ζ = 3/8*": [51, 51, 87, 87, 108, 176, 176, 180, 273, 393, 414, 414, 428, 428, 499], "ζ = 1/2": [58, 58, 85, 85, 126, 168, 175, 175, 272, 394, 415, 415, 428, 428, 499]}}, "density_of_states": {"bin_width_cm-1": 40, "percent_of_modes": [0, 2, 10, 16, 16, 15, 1, 0, 0, 19, 9, 10, 3]}, "mean_frequency_cm-1": 264, "mean_frequency_by_element_cm-1": {"Ca": 189, "Be": 396, "As": 169}, "debye_temperature_of_the_mean_frequency_K": 506, "widest_gap_cm-1": 77, "branch_groups": [{"branches": 9, "range_cm-1": [0, 283], "kinetic_energy_percent": {"As": 63, "Ca": 33}}, {"branches": 6, "range_cm-1": [360, 509], "kinetic_energy_percent": {"Be": 94}}], "zero_point_energy_meV_per_atom": 49.1, "vibrational_free_energy_meV_per_atom": {"50 K": 49, "100 K": 47, "200 K": 35, "298 K": 15, "600 K": -89, "1000 K": -283}, "vibrational_entropy_J_per_K_mol_atoms": {"50 K": 1.4, "100 K": 6.2, "200 K": 16.2, "298 K": 24.2, "600 K": 40.2, "1000 K": 52.6}, "isochoric_heat_capacity_J_per_K_mol_atoms": {"50 K": 3.7, "100 K": 10.5, "200 K": 18.3, "298 K": 21.4, "600 K": 24.0, "1000 K": 24.6}, "isochoric_specific_heat_at_298_K_J_per_g_K": 0.514, "mean_on_site_force_constant_N_per_m": {"Ca": 90, "Be": 86, "As": 150}, "rms_displacement_along_one_axis_at_298_K_Å": {"Ca": 0.087, "Be": 0.097, "As": 0.075}, "rms_displacement_along_one_axis_at_0_K_Å": {"Ca": 0.05, "Be": 0.072, "As": 0.039}, "rms_displacement_by_axis_at_298_K_Å": {"Ca": {"c": 0.089, "perpendicular to c": 0.085}, "Be": {"c": 0.098, "perpendicular to c": 0.097}, "As": {"c": 0.076, "perpendicular to c": 0.075}}}, "ground_state": {"method": "r²SCAN", "program": "dft", "energy_above_hull_meV_per_atom": 0, "magnetic_order": "none"}, "notes_on_the_results": {"notes": ["The zone's boundary is listed only where a wave doubles the cell. The softest mode there has 74% of its kinetic energy on As and 19% on Ca, and moves the atoms mostly perpendicular to c.", "The remaining notes are on the crystal's structure and ground state.", "At its size, the gap in r²SCAN is typically 20 to 40% too narrow, by our tests, and can be under half the real one."]}, "run_times": {"this_property": ["r²SCAN single point, 7 runs (5 atoms, 648 k-points): 11 to 36 s each on 4 vCPUs (AMD EPYC), summing to 3.8 min.", "r²SCAN single point, 30 runs: from 14 s (10 atoms, 324 k-points) to 59 s (30 atoms, 108 k-points) on 16 vCPUs, summing to 15 min.", "r²SCAN DFPT permittivity and Born charges with their ground state (5 atoms, 196 k-points, 600-point k-mesh for the density and further k-points of its own for the field's response): 36 s on 4 vCPUs (Intel Xeon 6975P-C).", "phonopy, phonon spectrum and thermal properties from given force constants (5 atoms): 2 s on 4 vCPUs (Intel Xeon).", "phonopy, phonon density of states from given force constants (5 atoms): 2 s on 4 vCPUs (Intel Xeon).", "phonopy, phonon dispersion from given force constants (5 atoms): 2 s on 4 vCPUs (Intel Xeon).", "Together these used 4.3 vCPU-hours."]}}